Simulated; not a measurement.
{"formula": "Cr4Se3S3", "space_group": "R3", "property": "dielectric response", "method": {"name": "r²SCAN finite displacements for the vibrations and the Born charges, by forces and Berry phases, and PBEsol+U (U = 2.8 eV on Cr) perturbation theory for the electronic permittivity, at 0 K, in its magnetic order", "program": "dft", "known_error": "In our tests on magnetic insulators, nearly all with a U, PBEsol's electronic permittivity on its own structures was typically 17% above the measured one (17 crystals, whose mean errors ran from 5 to 40%), and in CrN, where it stood in as it does here, both permittivities were about 35% above those of one measured film."}, "notes": ["The indices and the reflectance, at normal incidence, hold well below the gap and above the vibrations, and the polarisability is by Clausius and Mossotti's relation. A single permittivity is a mean over directions, and the single index and the reflectance follow from the mean electronic permittivity. The principal indices are listed lowest first, and the birefringence is their spread.", "Tensors have x along a and y in the plane of a and b, and a Born tensor is that of the atom at its site's listed position, with a row for each direction of the field. An element's sites are numbered in the structure's order.", "The listed frequencies are harmonic, at Γ and transverse, with each degenerate set given once. Stability away from Γ wasn't calculated.", "The static permittivity is for a cell that keeps its shape, so it leaves out any part from a piezoelectric strain.", "The remaining notes are on the crystal's structure and ground state.", "r²SCAN can choose the wrong magnetic order, or give one to a crystal that really has none."], "caution": "Some of these results are doubtful; see the notes after them.", "structure": {"cell": {"a": 6.117, "c": 17.286}, "sites": [["Cr", "3a", 0, 0, -0.0104], ["Cr", "3a", 0, 0, 0.1542], ["Cr", "3a", 0, 0, 0.3385], ["Cr", "3a", 0, 0, 0.6667], ["Se", "9b", 0.0042, 0.6576, 0.9127], ["S", "9b", 0.0166, 0.345, 0.7394]], "relaxed_in": "r²SCAN", "starting_structure": "a calculated one from the Materials Project"}, "values": {"static_permittivity": 22.4, "electronic_permittivity": 18.6, "ionic_permittivity": 3.84, "refractive_index": 4.31, "principal_refractive_indices": [4.273, 4.273, 4.392], "birefringence": 0.119, "reflectance_below_the_gap": 0.389, "electronic_polarisability_Å3_per_formula_unit": 38.1, "static_permittivity_tensor": [[21.5, 0, 0], [0, 21.5, 0], [0, 0, 24.4]], "electronic_permittivity_tensor": [[18.3, 0, 0], [0, 18.3, 0], [0, 0, 19.3]], "born_charges_e": [{"site": "Cr1", "mean": 1.92, "tensor": [[2.35, -0.45, 0], [0.45, 2.35, 0], [0, 0, 1.08]]}, {"site": "Cr2", "mean": 3.26, "tensor": [[1.96, -0.08, 0], [0.08, 1.96, 0], [0, 0, 5.84]]}, {"site": "Cr3", "mean": 2.44, "tensor": [[2.86, -0.29, 0], [0.29, 2.86, 0], [0, 0, 1.6]]}, {"site": "Cr4", "mean": 2.49, "tensor": [[3.06, 0.99, 0], [-0.99, 3.06, 0], [0, 0, 1.35]]}, {"site": "Se", "mean": -1.45, "tensor": [[-2.1, -0.08, 0.63], [-0.01, -0.83, 0.03], [0.66, 0.15, -1.43]]}, {"site": "S", "mean": -1.92, "tensor": [[-1.54, -0.59, -0.31], [-0.54, -2.36, -0.5], [-0.44, -0.86, -1.86]]}], "infrared_active_frequencies_cm-1": [127, 139, 142, 158, 196, 199, 204, 218, 227, 236, 247, 256, 285, 288, 312, 315, 336, 341], "permittivity_that_each_adds": [0.09, 0.03, 0.02, 0.01, 0.0, 0.69, 0.3, 0.15, 0.09, 0.11, 0.07, 0.36, 0.02, 0.08, 0.0, 0.38, 1.02, 0.42], "other_optical_frequencies_cm-1": [], "highest_polar_longitudinal_frequency_cm-1": 354}, "ground_state": {"method": "r²SCAN", "program": "dft", "energy_above_hull_meV_per_atom": 11, "magnetic_order": "antiferromagnetic"}, "notes_on_the_results": {"notes": ["Perturbation theory here doesn't take r²SCAN with spin, so the electronic permittivity is PBEsol+U's, on the same structure. HSE06 gave no electronic permittivity. The response to a field didn't converge with the k-points of our usual mesh, and no finer one was run. So PBEsol stood in for HSE06, with a U of 2.8 eV on Cr. In our tests PBEsol+U's value was 8 to 34% above HSE06's in seven magnets, and 81% in one with a narrow gap, so it doesn't compare well with another crystal's in HSE06.", "Of the 3.84 that the ions add to the mean permittivity, 1.02 comes from the vibration at 336 cm⁻¹ (kinetic energy 72% S and 27% Cr), 0.69 from that at 199 cm⁻¹ (74% Cr, 14% S and 12% Se) and 0.42 from that at 341 cm⁻¹ (81% S and 18% Cr). The polar vibrations' mean frequency, weighted by what each adds and taken over inverse squares, is 252 cm⁻¹. That leaves out those under 139 cm⁻¹, which together add only 0.09.", "The lowest optical vibration's kinetic energy is 76% Se and 21% Cr, and the highest one's 81% S and 18% Cr.", "With so narrow a gap the electronic permittivity can be far off.", "For comparison, the crystal was relaxed again and calculated wholly in PBEsol, with a U of 2.8 eV on Cr. Its volume there is 0.7% smaller. Its gap on the k-mesh is then 0.42 eV. That gives a mean electronic permittivity of 18.51 and a static one of 21.9, with the lowest vibration at 118 cm⁻¹. That relaxation, and any run in PBEsol with phonons or Berry phases, count in this record's times, but not in its values.", "A separate calculation in HSE06, on the structure that is given, and free to go on to a finer k-mesh, gave a mean electronic permittivity of 10.88. HSE06 was usually the nearer to measurement in our tests on magnets, so this record's electronic permittivity and indices may be too high by more than its known error says. But with so narrow a gap HSE06's can be far off too.", "The remaining notes are on the crystal's structure and ground state.", "Against the structure on which the magnetic orders were first compared, the lowest one's relaxation shifts atoms by up to 0.06 Å.", "Without a U, the gap in r²SCAN of a compound with moments on an open d shell can be several times too narrow."]}, "run_times": {"this_property": ["r²SCAN finite-difference Γ-point phonons with their ground state (20 atoms, 108 k-points, spin-polarised): 14 min on 16 vCPUs (AMD EPYC).", "r²SCAN single point with Berry-phase polarisation, 21 runs (20 atoms, 6×6×6 k-mesh, spin-polarised): 31 s to 2.5 min each on 16 vCPUs (AMD EPYC), summing to 40 min.", "HSE06 single point (20 atoms, 25 k-points, spin-polarised): 46 s on 16 vCPUs (AMD EPYC).", "HSE06 DFPT permittivity and Born charges with their ground state (20 atoms, 25 k-points, spin-polarised): 75 min on 32 vCPUs (AMD EPYC).", "PBEsol+U single point, 18 runs (20 atoms, spin-polarised): from 9 s (16 k-points, light settings) to 46 s (32 k-points) on 4 vCPUs (AMD EPYC), summing to 6.7 min.", "PBEsol+U single point, 3 runs (20 atoms, spin-polarised): from 13 s to 15 s (both of those: 108 k-points) on 16 vCPUs (AMD EPYC), summing to 43 s.", "PBEsol+U search for the lowest filling of the orbitals, 3 runs (20 atoms, 16 k-points, spin-polarised, light settings): 14 to 44 s each on 4 vCPUs (AMD EPYC), summing to 73 s.", "PBEsol+U single point with band energies, 4 runs (20 atoms, 108 k-points, spin-polarised): from 17 s (bands at 12 k-points) to 41 s (bands at 69 k-points) on 16 vCPUs (AMD EPYC), summing to 2.0 min.", "PBEsol+U DFPT permittivity and Born charges with their ground state (20 atoms, 108 k-points, 6×6×6 k-mesh for the density and further k-points of its own for the field's response, spin-polarised): 3.6 min on 32 vCPUs (AMD EPYC).", "PBEsol+U relaxation (20 atoms, 50 k-points, spin-polarised, 5 steps): 18 s on 16 vCPUs (AMD EPYC).", "PBEsol+U DFPT Γ-point phonons, permittivity and Born charges with their ground state (20 atoms, 108 k-points, 256-point k-mesh for the density and further k-points of its own for the field's response, spin-polarised): 3.7 min on 32 vCPUs (AMD EPYC).", "Together these used 60 vCPU-hours."]}}